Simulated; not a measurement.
{"formula": "Ba12As5N2", "space_group": "C2/m", "property": "electric field gradients and quadrupole couplings", "method": {"name": "r²SCAN+rVV10", "program": "dft", "known_error": "In our tests on 74 crystals, none a known magnet or with a U, 83 quadrupole couplings lay typically 10% from the measured ones, but small ones can be far off, and in four salts with nearly degenerate d orbitals Fe's Mössbauer splittings were mostly 1.6 to 3 times too large."}, "notes": ["The gradients are for atoms at rest. Vzz is the tensor's principal value of largest size. A coupling is the size of eQVzz/h, for the isotope's tabulated quadrupole moment Q (Stone, IAEA, INDC(NDS)-0833, 2021). A site's number counts its element's sites in the structure's order.", "The gradients are those of the magnetic state, whose order, uneven filling of the orbitals or slight distortion can give a site a gradient or an asymmetry that the structure's symmetry forbids. Where it makes a site's atoms differ, the largest is given. An NQR line leaves out the hyperfine field of that order, which would split it.", "The remaining notes are on the crystal's structure and ground state.", "r²SCAN+rVV10 can choose the wrong magnetic order, or give one to a crystal that really has none."], "caution": "The crystal's structure or ground state is in some doubt; see the notes after the results.", "structure": {"cell": {"a": 17.881, "b": 8.26, "c": 10.299, "beta": 106.43}, "sites": [["Ba", "4i", 0.0068, 0, 0.325], ["Ba", "4i", 0.4983, 0, 0.3144], ["Ba", "8j", 0.1479, 0.2539, 0.0707], ["Ba", "8j", 0.1638, 0.2566, 0.5859], ["As", "2a", 0, 0, 0], ["As", "4i", 0.304, 0, 0.1505], ["As", "4i", 0.3146, 0, 0.659], ["N", "4h", 0, 0.2474, 0.5]], "relaxed_in": "r²SCAN+rVV10", "starting_structure": "a calculated one from the Alexandria database"}, "values": {"sites": {"Ba1": {"Vzz_1e21_V_per_m2": 26.6, "asymmetry": 0.67, "isotope": "137Ba", "quadrupole_coupling_size_MHz": 152, "highest_NQR_line_MHz": 81.1}, "Ba2": {"Vzz_1e21_V_per_m2": -5.95, "asymmetry": 0.41, "isotope": "137Ba", "quadrupole_coupling_size_MHz": 33.9, "highest_NQR_line_MHz": 17.4}, "Ba3": {"Vzz_1e21_V_per_m2": -6.13, "asymmetry": 0.24, "isotope": "137Ba", "quadrupole_coupling_size_MHz": 35.0, "highest_NQR_line_MHz": 17.6}, "Ba4": {"Vzz_1e21_V_per_m2": -10.1, "asymmetry": 0.58, "isotope": "137Ba", "quadrupole_coupling_size_MHz": 57.7, "highest_NQR_line_MHz": 30.4}, "As1": {"Vzz_1e21_V_per_m2": -2.96, "asymmetry": 0.46, "Vzz_axis": "at 42° to its shortest bond (to Ba)", "isotope": "75As", "quadrupole_coupling_size_MHz": 22.3, "highest_NQR_line_MHz": 11.5}, "As2": {"Vzz_1e21_V_per_m2": -1.1, "asymmetry": 0.56, "Vzz_axis": "at 40° to its shortest bond (to Ba)", "isotope": "75As", "quadrupole_coupling_size_MHz": 8.25, "highest_NQR_line_MHz": 4.33}, "As3": {"Vzz_1e21_V_per_m2": -1.81, "asymmetry": 0.16, "isotope": "75As", "quadrupole_coupling_size_MHz": 13.6, "highest_NQR_line_MHz": 6.85}, "N": {"Vzz_1e21_V_per_m2": -0.69, "asymmetry": 0.73, "isotope": "14N", "quadrupole_coupling_size_MHz": 0.34, "highest_NQR_line_MHz": 0.317}}}, "ground_state": {"method": "r²SCAN+rVV10", "program": "dft", "energy_above_hull_meV_per_atom": 68, "magnetic_order": "ferromagnetic", "kind_of_order_is_decided_in_this_method": false}, "notes_on_the_results": {"notes": ["By Löwdin's projections, As1's p orbital along the axis of Vzz holds 1.37 electrons, and the two across it 1.36 each on average; As2's p orbital along the axis of Vzz holds 1.35 electrons, and the two across it 1.36 each on average; As3's p orbital along the axis of Vzz holds 1.35 electrons, and the two across it 1.34 each on average. These counts move charge from anions to cations, so they compare only between sites with like neighbours, and to about 0.03 electron. In our tests an imbalance of under 0.2 electron followed the gradient poorly.", "The remaining notes are on the crystal's structure and ground state.", "In r²SCAN+rVV10, a gap as narrow as this crystal's is often half the real one, or less."]}, "run_times": {"this_property": ["r²SCAN+rVV10 single point with electric field gradients (19 atoms, 135 k-points, spin-polarised): 3.1 min on 16 vCPUs (AMD EPYC).", "r²SCAN+rVV10 single point (19 atoms, 135 k-points, spin-polarised): 2.8 min on 16 vCPUs (AMD EPYC).", "Together these used 94 vCPU-minutes."]}}